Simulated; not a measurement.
{"material": "amorphous SiO₂/largely crystalline HfO₂ with an oxide layer of 50% B and 50% Ba, at 10.9×10¹⁴ cations/cm²", "family": "thinner and thicker dipole layers between amorphous silica and largely crystalline hafnia", "design": {"dopant": "B", "codopant": "Ba", "share": 50, "cations": 12}, "added_cations_1e14_per_cm2": {"B": 5.44, "Ba": 5.44}, "method": "Learned potentials made this structure. NEP89 quenched the two films, and PET-MAD relaxed them, and then, with every mass set to 25 u, melted the middle of the stack at 5000 K, held it at 3200 K for 4.5 ps, cooled it to 1400 K in 9 ps and then to 100 K, and relaxed it. r²SCAN at 500 eV (PAW, Γ point, dipole correction) then relaxed it for up to 12 steps, towards 0.12 eV/Å. Atoms tagged 0 stayed where the potentials put them, and those tagged 2 moved as one body. The undoped stacks' and crystalline oxides' values were calculated beforehand in the DFT code, with the same PAW files. A threshold shift is the vacuum step of a blank, which is the same stack with a layer of HfO₂, less this stack's. The blank's layer has as many cations as this one. What HSE06 adds to the blank is taken from a blank with eight. No cell was tested for whether bonds still join the silica to the hafnia.", "check_against_measurements": "At this dose the method failed its check. With La, Al and Y, mean shifts from the blank were 0.37 V off, where predicting no shift gives 0.29, though the three came out in the measured order. From the stack with no layer, which wasn't the check's zero, they were 0.20 V off. The measured values were interpolated or scaled from other doses, and the other elements and quantities are unchecked at this one. No measured shift was compared for B. No measured shift was compared for Ba.", "limits": "There is no silicon channel, gate metal or fixed charge, and the layer was put at the interface by hand. The potentials have no explicit long-range electrostatics. PET-MAD's energies favour large dipoles more than r²SCAN's do, so it probably exaggerates differences between layers. The slab's free faces can set its gap. The melt's height is fixed by an assumed volume for each oxide, which the added thickness mostly repeats.", "note": "This is one small glass. Its step scatters from glass to glass by 0.6 to 1.2 V, depending on the layer, so only the mean of many is a prediction. A state's shares are as the DFT code divides it among the atoms, and another division would give other shares.", "zero_of_the_shifts": "The blank only adds HfO₂ to HfO₂, which should shift nothing, yet its vacuum step lies 0.41 ± 0.05 V from that of the stack with no layer, for an unknown cause. So the zero of these shifts is unsure by about that much, and those from the blank were mostly more negative than the measured ones.", "threshold_shift_of_all_cells_V": {"mean": -1.171, "standard_error": 0.091, "cells": 126, "mean_from_the_stack_with_no_layer": -0.758}, "r2SCAN": {"vacuum_step_hafnia_less_silica_eV": -1.105, "slab_gap_eV": 3.826, "highest_filled_state_shares": {"O": 0.94, "Si": 0.06, "Hf": 0.0, "B": 0.0, "Ba": 0.01}, "lowest_empty_state_shares": {"O": 0.39, "Si": 0.0, "Hf": 0.6, "B": 0.0, "Ba": 0.0}, "threshold_shift_V": -0.671, "largest_force_left_eV_per_angstrom": 0.106, "dopants": {"B": {"effective_coordination_number": 2.77, "oxygen_bond_angstrom": 1.357, "share_of_its_oxygens_on_Si": 0.07, "share_of_its_oxygens_on_Hf": 0.4}, "Ba": {"effective_coordination_number": 5.62, "oxygen_bond_angstrom": 2.761, "share_of_its_oxygens_on_Si": 0.36, "share_of_its_oxygens_on_Hf": 0.36}}, "Si_O_Si_bridges": 46, "oxygens_on_one_Si": 4, "O_O_bonds": 0}, "structure_from_the_learned_potentials": {"cell_angstrom": [10.5, 10.5, 31.0], "elements": "O Si O Si O O O O O O Si O Si O O O O Si O Si O O O Si O O Si O O O O Si Si Si O O Si O Si O O O O O O O Si Si Si O Si O Si Si O Si O O O O Si O Si Si O O O O O O Si O O Hf O O O O O O O Hf O O Hf O O Hf Hf Hf Hf O O O O O Hf O O O O O Hf O Hf Hf Hf O Hf O Hf Hf O O O Hf O Hf Hf O O O O Hf O O O O O O Hf O O Hf O O Hf O O Hf Hf O O O O B B B Ba O Ba O O O Ba B O Ba O B O B Ba O O Ba O O O O O", "tags": "100011000101101101011011100110011111000111001110001001111000010000000100112112122211122211122211212112212121122112112112212212222112221121122211111111111111111111111111111", "positions_angstrom": [[1.579, 2.221, 13.276], [8.499, 0.38, 6.698], [6.005, 5.307, 8.29], [9.253, 5.872, 7.233], [7.088, 2.383, 12.482], [7.012, 3.977, 10.199], [2.183, 1.842, 8.479], [8.112, 10.235, 8.141], [0.698, 2.908, 6.558], [6.298, 9.151, 9.928], [9.8, 2.844, 7.405], [7.583, 6.498, 10.528], [0.964, 1.733, 9.591], [5.594, 0.103, 7.672], [1.3, 2.895, 10.673], [8.799, 0.611, 11.582], [1.512, 9.627, 8.147], [5.978, 8.977, 11.601], [10.091, 1.973, 8.742], [8.967, 7.213, 10.06], [4.376, 4.047, 10.009], [7.318, 10.379, 5.686], [6.791, 1.157, 9.91], [4.227, 4.875, 11.376], [6.239, 0.001, 12.186], [7.854, 5.862, 6.401], [1.434, 7.113, 6.384], [0.034, 9.398, 12.484], [2.49, 8.406, 10.112], [1.994, 0.681, 6.118], [9.397, 4.352, 7.772], [0.786, 8.251, 13.321], [9.921, 10.032, 11.122], [1.624, 3.368, 12.204], [10.139, 6.439, 10.902], [4.331, 8.905, 11.774], [5.011, 2.874, 6.483], [5.503, 6.865, 6.183], [4.252, 7.87, 6.191], [6.564, 7.856, 12.532], [1.181, 8.909, 14.745], [0.629, 0.346, 10.39], [9.069, 6.907, 8.496], [4.816, 9.271, 5.475], [9.226, 8.796, 10.318], [3.702, 6.36, 11.146], [7.216, 5.139, 11.345], [2.5, 8.381, 8.539], [2.096, 2.129, 6.874], [8.59, 2.023, 6.676], [3.191, 7.861, 11.429], [5.71, 4.23, 5.902], [5.738, 3.947, 9.166], [9.974, 5.751, 12.353], [10.257, 6.948, 13.474], [7.219, 1.14, 11.512], [8.466, 5.042, 12.443], [1.685, 7.072, 8.003], [0.053, 6.23, 6.265], [9.991, 10.393, 6.392], [1.025, 9.971, 6.617], [5.716, 5.071, 12.086], [6.66, 10.376, 8.853], [6.28, 5.552, 6.689], [3.852, 8.416, 7.657], [5.303, 1.534, 5.601], [3.381, 3.003, 6.449], [5.571, 2.79, 8.028], [1.128, 8.597, 5.789], [2.526, 5.452, 14.814], [5.718, 0.02, 6.048], [2.946, 6.941, 5.698], [1.216, 2.351, 20.962], [6.237, 6.865, 17.97], [6.407, 9.188, 23.705], [8.298, 2.729, 21.608], [1.5, 7.421, 20.728], [6.405, 3.942, 23.707], [8.252, 4.015, 17.959], [8.158, 3.616, 25.518], [8.157, 8.867, 25.518], [4.655, 5.056, 24.0], [3.198, 5.056, 19.624], [9.912, 0.089, 19.803], [9.92, 1.49, 21.249], [9.906, 9.19, 23.702], [1.164, 1.173, 25.465], [8.156, 10.304, 23.992], [4.827, 3.869, 19.349], [2.798, 1.25, 21.376], [6.486, 1.437, 21.311], [9.909, 1.215, 23.511], [4.658, 1.173, 25.464], [2.904, 3.943, 23.707], [6.696, 8.327, 20.842], [8.083, 0.142, 21.695], [4.658, 10.303, 23.993], [9.61, 8.283, 20.7], [1.154, 3.613, 25.525], [5.234, 5.087, 17.327], [1.07, 10.442, 21.882], [6.406, 6.466, 23.515], [2.906, 7.719, 25.097], [0.408, 4.261, 15.487], [2.906, 2.466, 25.092], [4.802, 9.254, 20.309], [9.907, 2.469, 25.093], [6.542, 2.882, 19.863], [8.132, 9.42, 19.735], [1.152, 8.866, 25.519], [1.156, 5.054, 24.0], [10.123, 6.484, 21.364], [6.358, 5.473, 19.709], [2.909, 1.22, 23.505], [4.995, 8.29, 18.519], [2.918, 6.056, 21.322], [4.652, 3.614, 25.521], [8.156, 4.161, 20.096], [0.944, 9.27, 20.103], [9.91, 3.938, 23.706], [8.149, 1.176, 25.462], [1.168, 5.217, 21.943], [1.162, 6.426, 25.469], [1.155, 10.306, 23.992], [8.105, 5.574, 21.791], [2.911, 6.469, 23.513], [2.905, 9.194, 23.71], [9.906, 6.465, 23.515], [8.158, 6.425, 25.471], [8.09, 0.332, 15.527], [6.215, 6.528, 21.472], [6.405, 1.216, 23.506], [4.658, 8.863, 25.518], [6.407, 7.717, 25.097], [9.796, 5.352, 19.838], [4.758, 0.124, 21.9], [9.907, 7.722, 25.094], [4.722, 5.129, 21.901], [6.463, 7.564, 16.167], [6.404, 2.468, 25.09], [8.158, 5.055, 23.998], [4.657, 6.423, 25.474], [5.087, 3.627, 15.364], [4.326, 7.569, 21.275], [2.919, 10.156, 20.027], [1.499, 8.033, 17.268], [1.441, 4.89, 15.092], [8.392, 0.666, 16.799], [9.08, 8.202, 16.198], [0.892, 6.874, 17.042], [5.028, 6.346, 14.459], [2.644, 8.501, 16.548], [3.188, 4.006, 12.261], [4.49, 2.905, 17.612], [9.24, 2.332, 14.143], [4.952, 3.85, 16.67], [3.412, 9.996, 14.886], [4.293, 1.771, 13.667], [6.282, 0.112, 19.745], [2.464, 9.187, 15.36], [9.427, 2.605, 19.326], [8.858, 2.815, 18.073], [5.407, 10.093, 16.709], [4.22, 2.445, 20.682], [0.548, 4.568, 12.539], [1.0, 4.596, 18.153], [8.982, 1.934, 17.007], [2.141, 7.729, 12.633], [8.11, 10.295, 17.811], [0.96, 8.954, 18.143], [7.931, 7.731, 18.529]]}, "structure_after_r2SCAN": {"cell_angstrom": [10.5, 10.5, 31.0], "elements": "O Si O Si O O O O O O Si O Si O O O O Si O Si O O O Si O O Si O O O O Si Si Si O O Si O Si O O O O O O O Si Si Si O Si O Si Si O Si O O O O Si O Si Si O O O O O O Si O O Hf O O O O O O O Hf O O Hf O O Hf Hf Hf Hf O O O O O Hf O O O O O Hf O Hf Hf Hf O Hf O Hf Hf O O O Hf O Hf Hf O O O O Hf O O O O O O Hf O O Hf O O Hf O O Hf Hf O O O O B B B Ba O Ba O O O Ba B O Ba O B O B Ba O O Ba O O O O O", "tags": "100011000101101101011011100110011111000111001110001001111000010000000100112112122211122211122211212112212121122112112112212212222112221121122211111111111111111111111111111", "positions_angstrom": [[1.618, 2.178, 13.209], [8.499, 0.38, 6.698], [6.005, 5.307, 8.29], [9.253, 5.872, 7.233], [7.201, 2.36, 12.477], [7.015, 3.966, 10.19], [2.183, 1.842, 8.479], [8.112, 10.235, 8.141], [0.698, 2.908, 6.558], [6.29, 9.146, 9.911], [9.8, 2.844, 7.405], [7.601, 6.482, 10.546], [0.966, 1.729, 9.587], [5.594, 0.103, 7.672], [1.305, 2.903, 10.65], [8.844, 0.559, 11.563], [1.512, 9.627, 8.147], [5.94, 8.99, 11.576], [10.091, 1.973, 8.742], [8.989, 7.178, 10.066], [4.37, 4.085, 9.99], [7.318, 10.379, 5.686], [6.808, 1.146, 9.916], [4.248, 4.893, 11.371], [6.293, -0.018, 12.186], [7.854, 5.862, 6.401], [1.434, 7.113, 6.384], [0.115, 9.375, 12.474], [2.462, 8.355, 10.11], [1.994, 0.681, 6.118], [9.397, 4.352, 7.772], [0.816, 8.207, 13.325], [9.973, 9.994, 11.116], [1.645, 3.366, 12.175], [10.163, 6.372, 10.878], [4.282, 9.042, 11.702], [5.011, 2.874, 6.483], [5.503, 6.865, 6.183], [4.252, 7.87, 6.191], [6.414, 7.812, 12.492], [1.178, 8.797, 14.785], [0.663, 0.336, 10.382], [9.069, 6.907, 8.496], [4.816, 9.271, 5.475], [9.273, 8.756, 10.325], [3.798, 6.41, 11.171], [7.227, 5.114, 11.352], [2.5, 8.381, 8.539], [2.096, 2.129, 6.874], [8.59, 2.023, 6.676], [3.218, 7.892, 11.432], [5.71, 4.23, 5.902], [5.738, 3.947, 9.166], [9.981, 5.708, 12.339], [10.275, 6.911, 13.444], [7.274, 1.117, 11.509], [8.474, 5.027, 12.444], [1.685, 7.072, 8.003], [0.053, 6.23, 6.265], [9.991, 10.393, 6.392], [1.025, 9.971, 6.617], [5.733, 5.018, 12.09], [6.66, 10.376, 8.853], [6.28, 5.552, 6.689], [3.852, 8.416, 7.657], [5.303, 1.534, 5.601], [3.381, 3.003, 6.449], [5.571, 2.79, 8.028], [1.128, 8.597, 5.789], [2.45, 5.398, 14.706], [5.718, 0.02, 6.048], [2.946, 6.941, 5.698], [1.184, 2.165, 20.844], [6.216, 6.689, 17.886], [6.383, 9.016, 23.614], [8.291, 2.536, 21.528], [1.468, 7.259, 20.667], [6.381, 3.77, 23.615], [8.148, 3.801, 17.888], [8.134, 3.443, 25.426], [8.133, 8.695, 25.427], [4.631, 4.884, 23.909], [3.176, 4.932, 19.546], [9.904, -0.103, 19.681], [9.906, 1.29, 21.149], [9.882, 9.018, 23.61], [1.14, 1.001, 25.374], [8.132, 10.132, 23.901], [4.788, 3.73, 19.311], [2.766, 1.059, 21.283], [6.48, 1.239, 21.233], [9.885, 1.043, 23.42], [4.634, 1.001, 25.373], [2.879, 3.771, 23.616], [6.671, 8.165, 20.777], [8.077, -0.046, 21.602], [4.633, 10.131, 23.902], [9.596, 8.103, 20.603], [1.13, 3.441, 25.434], [5.206, 4.958, 17.217], [1.038, 10.262, 21.781], [6.382, 6.294, 23.424], [2.882, 7.547, 25.005], [0.462, 4.077, 15.529], [2.882, 2.294, 25.001], [4.784, 9.082, 20.215], [9.882, 2.297, 25.002], [6.482, 2.714, 19.839], [8.116, 9.226, 19.649], [1.128, 8.694, 25.428], [1.132, 4.882, 23.908], [10.097, 6.298, 21.266], [6.336, 5.308, 19.63], [2.885, 1.048, 23.413], [4.998, 8.133, 18.428], [2.888, 5.91, 21.246], [4.628, 3.441, 25.429], [8.121, 3.975, 20.025], [0.932, 9.08, 19.984], [9.885, 3.766, 23.615], [8.125, 1.004, 25.371], [1.145, 5.041, 21.849], [1.138, 6.254, 25.377], [1.131, 10.134, 23.9], [8.08, 5.389, 21.704], [2.887, 6.297, 23.421], [2.881, 9.022, 23.619], [9.882, 6.293, 23.424], [8.134, 6.253, 25.379], [8.548, -0.017, 15.428], [6.19, 6.362, 21.39], [6.38, 1.044, 23.415], [4.633, 8.691, 25.427], [6.383, 7.545, 25.006], [9.767, 5.157, 19.745], [4.733, -0.036, 21.801], [9.882, 7.55, 25.003], [4.7, 4.959, 21.806], [6.472, 7.419, 16.104], [6.38, 2.296, 24.999], [8.134, 4.883, 23.906], [4.632, 6.251, 25.383], [4.949, 3.47, 15.304], [4.31, 7.409, 21.194], [2.895, 9.973, 19.932], [1.595, 7.724, 17.217], [1.436, 4.79, 15.119], [8.555, 0.414, 16.704], [9.194, 7.93, 16.21], [1.06, 6.526, 17.056], [4.943, 6.177, 14.474], [2.717, 8.229, 16.478], [3.183, 4.033, 12.231], [4.373, 2.809, 17.573], [9.421, 2.134, 14.094], [4.854, 3.718, 16.609], [3.389, 9.892, 14.914], [4.184, 1.615, 13.606], [6.269, -0.06, 19.653], [2.483, 9.027, 15.373], [9.388, 2.414, 19.232], [8.792, 2.621, 17.989], [5.519, 9.878, 16.6], [4.117, 2.298, 20.573], [0.534, 4.514, 12.542], [1.037, 4.207, 18.204], [8.947, 1.754, 16.92], [2.188, 7.713, 12.65], [8.103, 10.102, 17.711], [0.978, 8.671, 18.032], [7.912, 7.534, 18.471]]}, "run_times": ["melt and quench of 2 cells with the learned potential PET-MAD, 64 runs (171 atoms): 2,115 to 7,243 s each on 4 vCPUs (AMD EPYC, Intel Xeon).", "r²SCAN relaxation, 126 runs (171 atoms): 145 to 894 s each on 16 vCPUs (AMD EPYC, Intel Xeon).", "HSE06 single point, 4 runs (171 atoms): 556 to 896 s each on 16 vCPUs (AMD EPYC, Intel Xeon)."]}